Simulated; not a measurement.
{"formula": "Na2LaCeSe4", "space_group": "P2/m", "property": "magnetic ground state among collinear orders", "method": {"name": "r²SCAN+rVV10", "program": "dft", "known_error": "On compounds of Ce, Yb and the actinides in our tests, it told rightly whether a magnet has a net moment or is an antiferromagnet in 29 of 41, and gave moments to 30 of 43 that have no magnetic order. Its competing phases and elements may have used any of our builds. Put on one zero, their energies agreed within 0.13 meV per atom in nine of ten, but about one magnetic run in fifty ended in another state."}, "notes": ["The moments are spins alone, and a site's is that within a sphere whose radius is about 0.4 of its atom's shortest bond.", "r²SCAN leaves the 4f electron of trivalent Ce at the Fermi level, which can make an insulator a metal. A partly filled 4f shell has several states in r²SCAN, and a calculation can end in one that is up to 0.1 eV per atom above the lowest.", "The moment on Ce is the spin alone, without the orbital moment, which opposes the spin and is usually larger."], "caution": "Some of these results are doubtful; see the notes after them.", "structure": {"cell": {"a": 7.285, "b": 4.327, "c": 7.494, "beta": 110.07}, "sites": [["Na", "1a", 0, 0, 0], ["Na", "1f", 0, 0.5, 0.5], ["La", "1e", 0.5, 0.5, 0], ["Ce", "1g", 0.5, 0, 0.5], ["Se", "2m", 0.2583, 0, 0.7503], ["Se", "2n", 0.2594, 0.5, 0.2554]], "relaxed_in": "r²SCAN+rVV10", "starting_structure": "a calculated one from the Alexandria database"}, "values": {"magnetic_order": "antiferromagnetic", "kind_of_order_is_decided_in_this_method": false, "net_moment_μB_per_formula_unit": 0.0, "site_moments_μB": {"Ce": [1.01, -1.01]}, "list_of_orders": [{"order": "the ground state's order (spins opposed in all of the Ce–Ce pairs at 4.33 Å, none at 7.28 Å and none at 7.49 Å)", "energy_meV_per_magnetic_atom": -0.4}, {"order": "spins opposed in all of the Ce–Ce pairs at 4.33 Å, all at 7.28 Å and none at 7.49 Å", "energy_meV_per_magnetic_atom": -0.4}, {"order": "spins opposed in all of the Ce–Ce pairs at 4.33 Å, all at 7.28 Å and all at 7.49 Å", "energy_meV_per_magnetic_atom": -0.3}, {"order": "spins opposed in all of the Ce–Ce pairs at 4.33 Å, none at 7.28 Å and all at 7.49 Å", "energy_meV_per_magnetic_atom": -0.3}, {"order": "parallel spins", "energy_meV_per_magnetic_atom": 0}]}, "ground_state": {"method": "r²SCAN+rVV10", "program": "dft", "energy_above_hull_meV_per_atom": 0}, "notes_on_the_results": {"notes": ["By their coarse meshes of k-points, the list's energies can be several meV off.", "The lowest orders that were compared lie within 1 meV per magnetic atom of each other, so in this method the crystal would order only below about 10 K, if at all, unless other pairs of spins couple more strongly.", "The magnetic order is undecided, since the lowest states are too close to rank with confidence. One of them has a net moment of 1.0 μB per formula unit, and the values are for another. Spins are opposed in all of the Ce–Ce pairs at 4.33 Å. The spins form alternating (010) layers, 4.3 Å apart.", "This is the lowest state found from nine collinear starts. The list's distances and energies, per Ce, are from rougher runs with fewer k-points, on the structure relaxed from parallel spins. With the full k-points, and relaxed only where that promised a gain, this state lies 0.4 meV per Ce below parallel spins. Relaxing this order promised next to no gain, so its structure is the one to which the parallel start relaxed. The gap depends on the order: in r²SCAN+rVV10 and on the same k-points, another state, with a net moment of 1.0 μB per formula unit, has a gap that is 0.07 eV narrower. The list leaves out further states, from −0.1 up.", "Beside the open 4f shell of trivalent Ce, the gap in r²SCAN+rVV10 usually opens at the 4f levels, and one of this size was typically a third of HSE06's in our tests."]}}